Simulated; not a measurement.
{"material": "amorphous SiO₂/largely crystalline HfO₂ with an oxide layer of 75% Yb and 25% Ta", "family": "dipole layers between amorphous silica and largely crystalline hafnia", "design": {"dopant": "Yb", "codopant": "Ta", "share": 25}, "added_cations_1e14_per_cm2": {"Ta": 1.81, "Yb": 5.44}, "method": "Learned potentials made this structure. NEP89 quenched the two films, and PET-MAD relaxed them, and then, with every mass set to 25 u, melted the middle of the stack at 5000 K, held it at 3200 K for 4.5 ps, cooled it to 1400 K in 9 ps and then to 100 K, and relaxed it. r²SCAN in VASP at 420 eV (PAW, Γ point, dipole correction) then relaxed it for up to 12 steps, towards 0.12 eV/Å. Atoms tagged 0 stayed where the potentials put them, and those tagged 2 moved as one body. A threshold shift is the vacuum step of a blank, which is the same stack with a layer of HfO₂, less this stack's. The learned potential is poor for open 4f shells, so it melted Lu in place of Yb, and only the DFT relaxation tells the two apart. There Yb is trivalent, with its 4f electrons held in the core, so their levels are left out of the gap. Our DFT code has no PAW file of Eu, Gd or Yb with 4f in the core, so VASP calculated these cells. The undoped ones are our DFT code's.", "check_against_measurements": "This method missed its check: for six elements, differences between mean shifts were 0.32 V off, where 0.25 was allowed and predicting no change gives 0.44. That supports a large change's direction, and not its size. The other quantities are unchecked. No measured shift was compared for Yb.", "limits": "There is no silicon channel, gate metal or fixed charge, and the layer was put at the interface by hand. The potentials have no explicit long-range electrostatics. PET-MAD's energies favour large dipoles more than r²SCAN's do, so it probably exaggerates differences between layers. The slab's free faces can set its gap. The melt's height is fixed by an assumed volume for each oxide, which the added thickness mostly repeats.", "note": "This is one small glass. Its step scatters from glass to glass by 0.6 to 1.2 V, depending on the layer, so only the mean of many is a prediction. A state's shares are of its weight inside VASP's PAW spheres, and another division would give other shares.", "zero_of_the_shifts": "The blank only adds HfO₂ to HfO₂, which should shift nothing, yet its vacuum step lies 0.26 ± 0.05 V from that of the stack with no layer, for an unknown cause. So the zero of these shifts is unsure by about that much, and those from the blank were mostly more negative than the measured ones.", "threshold_shift_of_all_cells_V": {"mean": 0.003, "standard_error": 0.075, "cells": 128, "mean_from_the_stack_with_no_layer": 0.268}, "r2SCAN": {"vacuum_step_hafnia_less_silica_eV": -0.573, "slab_gap_eV": 3.634, "highest_filled_state_shares": {"O": 0.91, "Si": 0.0, "Hf": 0.08, "Yb": 0.01, "Ta": 0.0}, "lowest_empty_state_shares": {"O": 0.12, "Si": 0.0, "Hf": 0.2, "Yb": 0.01, "Ta": 0.67}, "threshold_shift_V": -0.703, "largest_force_left_eV_per_angstrom": 0.363, "dopants": {"Ta": {"effective_coordination_number": 4.73, "oxygen_bond_angstrom": 1.922, "share_of_its_oxygens_on_Si": 0.18, "share_of_its_oxygens_on_Hf": 0.73}, "Yb": {"effective_coordination_number": 5.31, "oxygen_bond_angstrom": 2.208, "share_of_its_oxygens_on_Si": 0.35, "share_of_its_oxygens_on_Hf": 0.65}}, "Si_O_Si_bridges": 42, "oxygens_on_one_Si": 12, "O_O_bonds": 0}, "structure_from_the_learned_potentials": {"cell_angstrom": [10.5, 10.5, 29.0], "elements": "O O O O O O Si O Si Si Si O O O O O Si Si Si O O O O O O Si Si Si O O O Si O O O O Si O O O O Si O O O O Si Si O O Si Si O O Si O O O O O Si Si Si Si O O O Si O O O Si O O Hf O O Hf Hf Hf O O O Hf O O O O Hf O O O Hf O O Hf O O O O Hf O Hf O O Hf O O O O O O Hf Hf Hf O Hf Hf O O O Hf Hf O Hf O O O Hf O Hf O O O O O O O O Hf Hf O O Hf O Yb O Ta O O O Yb O O O Ta O Yb O O O O Yb Yb Yb O", "tags": "0100011001001011101011011001110111101000011011110111000011000001101010102222111211211221221221212221112212222111221111111222111212112121212222111111111111111111111111", "positions_angstrom": [[2.609, 7.785, 8.218], [9.337, 6.548, 11.931], [5.663, 5.964, 8.435], [4.306, 8.141, 6.27], [8.296, 1.01, 6.107], [8.107, 4.435, 11.019], [8.474, 9.978, 12.039], [8.242, 5.737, 7.43], [5.286, 4.387, 8.369], [9.36, 3.43, 11.247], [10.488, 8.053, 6.384], [6.395, 3.799, 7.36], [3.581, 1.922, 11.176], [2.153, 3.563, 5.65], [5.287, 3.624, 9.807], [9.4, 10.339, 10.725], [2.639, 1.865, 9.856], [8.825, 5.439, 5.944], [1.291, 7.508, 9.049], [3.838, 4.085, 7.707], [3.697, 1.343, 8.72], [2.82, 6.728, 11.898], [0.274, 1.742, 5.94], [5.959, 2.579, 12.213], [4.445, 8.632, 10.92], [6.728, 1.001, 6.437], [0.624, 3.317, 6.184], [5.598, 9.694, 11.37], [7.703, 6.743, 9.785], [8.362, 7.207, 14.439], [6.477, 1.127, 8.065], [5.156, 0.618, 8.87], [1.278, 5.898, 9.266], [5.661, 0.47, 10.378], [5.231, 10.318, 12.823], [6.797, 8.0, 7.454], [1.025, 4.31, 9.212], [1.538, 8.068, 5.866], [9.853, 0.628, 8.134], [2.889, 5.972, 6.195], [6.051, 10.086, 6.013], [2.909, 8.255, 11.457], [1.228, 1.052, 9.944], [4.785, 4.361, 5.29], [5.282, 10.317, 18.092], [2.291, 3.424, 9.621], [3.875, 4.276, 13.628], [10.087, 0.909, 9.719], [9.567, 6.902, 5.646], [0.178, 4.287, 10.654], [9.517, 7.444, 13.347], [7.895, 6.035, 11.256], [9.976, 4.324, 5.614], [4.895, 9.647, 8.335], [7.15, 6.618, 8.247], [6.222, 2.207, 5.453], [7.222, 1.949, 15.354], [1.588, 8.363, 10.402], [7.487, 4.775, 5.181], [0.604, 3.731, 7.739], [3.409, 4.463, 6.173], [5.507, 8.925, 7.016], [6.265, 3.812, 5.739], [4.778, 3.076, 11.258], [2.757, 9.293, 12.694], [0.049, 7.833, 8.036], [9.31, 2.276, 10.11], [2.859, 7.511, 6.635], [6.772, 6.293, 12.376], [9.984, 9.557, 6.035], [9.454, 9.006, 12.905], [9.77, 0.587, 6.528], [8.76, 3.608, 21.805], [1.768, 8.859, 21.812], [7.011, 10.272, 22.29], [3.511, 1.213, 23.819], [8.703, 5.258, 18.333], [3.487, 0.956, 18.277], [0.128, 1.601, 17.397], [5.262, 2.36, 23.393], [5.012, 7.234, 18.934], [4.915, 5.319, 14.296], [3.516, 8.904, 23.77], [0.019, 6.186, 18.595], [0.037, 2.315, 19.478], [1.764, 6.137, 22.002], [7.014, 6.463, 23.814], [9.692, 3.059, 12.766], [7.012, 5.022, 22.289], [1.763, 3.609, 21.808], [4.42, 2.939, 14.423], [5.266, 3.606, 21.806], [3.512, 10.272, 22.294], [6.955, 2.375, 19.533], [8.762, 8.857, 21.808], [5.919, 1.486, 13.882], [0.014, 6.463, 23.817], [5.261, 0.885, 22.005], [7.013, 1.214, 23.815], [7.069, 10.109, 20.225], [1.735, 3.411, 19.648], [8.773, 2.56, 17.708], [8.762, 2.36, 23.39], [3.514, 3.655, 23.764], [3.438, 4.797, 20.103], [1.765, 7.608, 23.394], [1.763, 0.887, 22.004], [0.012, 1.215, 23.817], [3.515, 6.461, 23.815], [1.568, 10.41, 18.036], [0.455, 6.903, 13.819], [2.072, 2.365, 17.752], [0.013, 10.274, 22.293], [3.513, 5.022, 22.288], [6.831, 6.103, 18.389], [10.171, 8.221, 18.591], [5.229, 3.415, 19.682], [6.445, 6.649, 14.359], [6.942, 4.877, 20.133], [6.57, 5.876, 16.332], [4.968, 2.384, 17.66], [5.264, 7.609, 23.39], [1.763, 2.36, 23.392], [0.012, 8.905, 23.768], [3.256, 6.209, 18.424], [1.498, 4.811, 18.183], [10.494, 10.005, 20.245], [8.763, 0.884, 22.002], [1.682, 8.906, 19.567], [5.261, 8.857, 21.806], [5.433, 9.048, 19.599], [3.521, 2.154, 19.875], [5.264, 6.134, 22.0], [10.457, 4.758, 20.192], [7.01, 8.906, 23.765], [0.401, 6.57, 16.651], [7.013, 3.656, 23.766], [3.511, 9.89, 20.007], [0.01, 3.656, 23.764], [0.013, 5.024, 22.29], [8.764, 7.609, 23.393], [8.764, 6.136, 22.003], [2.496, 9.124, 15.366], [8.753, 3.489, 19.528], [2.6, 8.084, 17.873], [9.297, 1.798, 14.533], [8.677, 0.0, 18.164], [8.794, 9.338, 19.551], [5.192, 8.134, 14.533], [7.488, 7.921, 19.06], [7.988, 0.668, 13.046], [6.973, 1.332, 17.587], [0.145, 2.969, 15.848], [5.213, 4.849, 18.286], [4.631, 0.445, 15.141], [3.899, 9.453, 14.276], [2.296, 4.575, 13.937], [1.337, 4.782, 15.937], [3.332, 5.36, 16.574], [10.239, 0.273, 15.89], [3.992, 4.277, 12.021], [1.627, 6.9, 19.695], [1.215, 5.596, 12.363], [0.842, 8.8, 16.511], [5.049, 4.202, 16.264], [7.138, 9.163, 11.511]]}, "structure_after_r2SCAN": {"cell_angstrom": [10.5, 10.5, 29.0], "elements": "O O O O O O Si O Si Si Si O O O O O Si Si Si O O O O O O Si Si Si O O O Si O O O O Si O O O O Si O O O O Si Si O O Si Si O O Si O O O O O Si Si Si Si O O O Si O O O Si O O Hf O O Hf Hf Hf O O O Hf O O O O Hf O O O Hf O O Hf O O O O Hf O Hf O O Hf O O O O O O Hf Hf Hf O Hf Hf O O O Hf Hf O Hf O O O Hf O Hf O O O O O O O O Hf Hf O O Hf O Yb O Ta O O O Yb O O O Ta O Yb O O O O Yb Yb Yb O", "tags": "0100011001001011101011011001110111101000011011110111000011000001101010102222111211211221221221212221112212222111221111111222111212112121212222111111111111111111111111", "positions_angstrom": [[2.609, 7.785, 8.218], [9.15, 6.484, 11.916], [5.663, 5.964, 8.435], [4.306, 8.141, 6.27], [8.296, 1.01, 6.107], [7.904, 4.439, 10.835], [8.549, 9.962, 12.038], [8.242, 5.737, 7.43], [5.286, 4.387, 8.369], [9.18, 3.474, 11.127], [10.488, 8.053, 6.384], [6.395, 3.799, 7.36], [3.533, 1.963, 11.207], [2.153, 3.563, 5.65], [5.26, 3.622, 9.798], [9.421, 10.193, 10.646], [2.601, 1.872, 9.88], [8.825, 5.439, 5.944], [1.289, 7.529, 9.045], [3.838, 4.085, 7.707], [3.684, 1.337, 8.766], [2.581, 6.909, 12.039], [0.274, 1.742, 5.94], [5.805, 2.719, 12.3], [4.416, 8.688, 11.055], [6.728, 1.001, 6.437], [0.624, 3.317, 6.184], [5.575, 9.782, 11.494], [7.671, 6.812, 9.77], [8.058, 7.234, 14.365], [6.477, 1.127, 8.065], [5.158, 0.614, 8.897], [1.3, 5.922, 9.348], [5.652, 0.488, 10.41], [5.154, 10.471, 12.905], [6.797, 8.0, 7.454], [1.002, 4.33, 9.189], [1.538, 8.068, 5.866], [9.853, 0.628, 8.134], [2.889, 5.972, 6.195], [6.051, 10.086, 6.013], [2.814, 8.378, 11.459], [1.184, 1.077, 9.966], [4.785, 4.361, 5.29], [4.723, 10.879, 17.963], [2.241, 3.439, 9.651], [3.562, 4.514, 13.46], [10.051, 0.867, 9.73], [9.567, 6.902, 5.646], [-0.02, 4.305, 10.471], [9.282, 7.354, 13.353], [7.709, 6.025, 11.209], [9.976, 4.324, 5.614], [4.895, 9.647, 8.335], [7.15, 6.618, 8.247], [6.222, 2.207, 5.453], [6.817, 2.078, 15.25], [1.558, 8.452, 10.34], [7.487, 4.775, 5.181], [0.604, 3.731, 7.739], [3.409, 4.463, 6.173], [5.507, 8.925, 7.016], [6.265, 3.812, 5.739], [4.686, 3.166, 11.25], [2.573, 9.582, 12.521], [0.049, 7.833, 8.036], [9.193, 2.182, 10.156], [2.859, 7.511, 6.635], [6.55, 6.296, 12.28], [9.984, 9.557, 6.035], [9.461, 8.894, 12.892], [9.77, 0.587, 6.528], [8.184, 4.202, 21.607], [1.191, 9.453, 21.614], [6.434, 10.867, 22.092], [2.934, 1.807, 23.621], [8.155, 5.827, 18.182], [2.955, 1.519, 18.196], [-0.327, 2.212, 17.262], [4.686, 2.954, 23.195], [4.47, 7.801, 18.722], [4.523, 5.625, 14.119], [2.94, 9.498, 23.572], [-0.53, 6.758, 18.4], [-0.48, 2.935, 19.311], [1.188, 6.732, 21.804], [6.437, 7.058, 23.616], [9.544, 3.37, 12.674], [6.436, 5.617, 22.091], [1.187, 4.204, 21.61], [4.075, 3.244, 14.376], [4.689, 4.2, 21.608], [2.936, 10.866, 22.095], [6.428, 2.996, 19.389], [8.186, 9.451, 21.61], [5.388, 1.733, 13.976], [-0.562, 7.058, 23.618], [4.685, 1.48, 21.806], [6.437, 1.808, 23.617], [6.495, 10.682, 20.027], [1.211, 4.035, 19.472], [8.254, 3.083, 17.57], [8.185, 2.955, 23.192], [2.938, 4.249, 23.566], [2.859, 5.401, 19.919], [1.188, 8.202, 23.196], [1.187, 1.481, 21.806], [-0.564, 1.809, 23.619], [2.938, 7.056, 23.617], [1.076, 11.007, 17.914], [0.144, 6.649, 13.851], [1.593, 2.955, 17.652], [-0.564, 10.868, 22.095], [2.937, 5.617, 22.09], [6.262, 6.636, 18.246], [9.654, 8.785, 18.47], [4.681, 3.987, 19.525], [6.11, 6.844, 14.234], [6.357, 5.479, 19.955], [6.084, 6.219, 16.194], [4.453, 2.928, 17.541], [4.687, 8.204, 23.192], [1.186, 2.954, 23.194], [-0.564, 9.499, 23.57], [2.689, 6.812, 18.226], [0.937, 5.401, 17.968], [9.922, 10.614, 20.06], [8.186, 1.478, 21.804], [1.111, 9.483, 19.432], [4.685, 9.452, 21.607], [4.865, 9.595, 19.435], [2.994, 2.752, 19.764], [4.687, 6.729, 21.802], [9.912, 5.362, 20.009], [6.434, 9.5, 23.567], [-0.114, 7.222, 16.496], [6.436, 4.251, 23.568], [2.958, 10.473, 19.857], [-0.566, 4.25, 23.565], [-0.564, 5.618, 22.092], [8.187, 8.204, 23.195], [8.187, 6.73, 21.804], [2.03, 9.102, 15.1], [8.237, 4.068, 19.348], [2.104, 8.717, 17.746], [8.938, 2.153, 14.397], [8.115, 0.48, 17.946], [8.234, 9.868, 19.378], [4.92, 8.367, 14.494], [6.924, 8.453, 18.894], [8.282, 0.757, 12.926], [6.474, 1.841, 17.521], [-0.318, 3.518, 15.725], [4.61, 5.426, 18.141], [3.969, 0.716, 15.061], [3.526, 9.608, 14.206], [1.986, 4.705, 13.763], [0.797, 5.416, 15.656], [2.776, 5.98, 16.372], [9.914, 0.812, 15.79], [3.809, 4.395, 11.873], [1.092, 7.484, 19.494], [0.948, 5.637, 12.178], [0.434, 9.374, 16.397], [4.432, 4.725, 16.174], [7.105, 9.22, 11.648]]}, "run_times": ["melt and quench of 2 cells with the learned potential PET-MAD, 64 runs (166 atoms): 2,061 to 5,567 s each on 4 vCPUs (AMD EPYC, Intel Xeon).", "r²SCAN relaxation in VASP, 128 runs (166 atoms): 935 to 7,889 s each on 16 vCPUs (AMD EPYC, Intel Xeon).", "HSE06 single point in VASP, 4 runs (166 atoms): 1,552 to 1,945 s each on 16 vCPUs (AMD EPYC)."]}